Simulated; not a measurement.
{"formula": "Ca2NiIrSn4", "space_group": "Amm2", "property": "Bader charges", "method": {"name": "r²SCAN, with Bader's analysis of the density", "program": "our DFT code", "known_error": "In our tests on over 100 crystals, our DFT code's and VASP's mean charges of an element differed by 0.01 e in the median, and by about 0.3 e at most, in perchlorates, where our DFT code's match a calculation with all the electrons."}, "notes": ["Sites are numbered by element in the order of the structure's list, and are given only where an element's atoms differ by 0.05 e or more.", "A Bader charge is not an oxidation state: in a salt it's usually smaller, and in an alloy it also counts how the atoms share the space.", "Our own script averages the atoms' charges, and gives any maximum of the density on a bond between two like atoms of a non-metal or metalloid to those atoms.", "Electrons between the atoms, as in an electride, count as an atom's unless the density has a maximum there.", "The values leave out spin–orbit coupling."], "structure": {"cell": {"a": 7.447, "b": 4.292, "c": 10.977}, "sites": [["Ca", "2a", 0, 0, 0], ["Ca", "2b", 0.5, 0, 0.1293], ["Ni", "2a", 0, 0, 0.2739], ["Ir", "2b", 0.5, 0, 0.8534], ["Sn", "4c", 0.1985, 0, 0.7086], ["Sn", "4c", 0.2913, 0, 0.4141]], "relaxed_in": "r²SCAN", "starting_structure": "a calculated one from the Open Quantum Materials Database"}, "values": {"mean_charges_e": {"Ca": 1.37, "Ni": -0.7, "Ir": -1.55, "Sn": -0.12}, "charges_of_unlike_sites_e": {"Sn1": -0.21, "Sn2": -0.03}, "mean_basin_volumes_Å3": {"Ca": 14.1, "Ni": 17.6, "Ir": 26.2, "Sn": 25.9}}, "ground_state": {"method": "r²SCAN", "program": "our DFT code", "energy_above_hull_meV_per_atom": 11, "magnetic_order": "none"}, "run_times": {"this_property": ["Our DFT code, r²SCAN single point with Bader charges (8 atoms, 540 k-points): 59 s on 4 vCPUs (AMD EPYC)."]}}